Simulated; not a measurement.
{"formula": "Zr2Pt9Al", "space_group": "P4/mmm", "property": "orbital make-up of the electronic states", "method": {"name": "r²SCAN, with Löwdin's projections of the states", "program": "our DFT code", "known_error": "In our tests on 61 crystals, our DFT code and VASP agreed within 0.05 eV on a centre and 1 point on a share nine times in ten, but another choice of orbitals often changes a share by 10 to 60% of itself, and typically moves a centre by 0.1 eV, or by 0.3 for an early metal's d and 0.7 for a metal's p."}, "notes": ["Our DFT code projects the states on free atoms' orbitals, made orthogonal by Löwdin's method, and our own script averages over energy, so counts and shares are approximate.", "A shell's centre is the mean energy of the middle 80% of its filled states, over all its element's atoms, and its marks are the means around their 10% and 90% points. Its count includes its share of the bonds, so a formally empty shell has one too.", "Energies are from the Fermi level, and states are counted down to −12 eV, or −17 for Zr 4d and Al 3p. A shell may have gaps between its marks, so its centre is a mean and needn't be a level. Weight in a distant band can pull a mark far out, and the centre too.", "Densities of states are of both spins, and are converged to about 5%, except beside narrow peaks and in dips. Those at the Fermi level are averaged over about 0.1 eV, so beside a steep edge they take in its tail.", "The rest of the states lies in shells that aren't named, such as most elements' outer s, or in no orbital, as between the atoms. Most metals' empty p shells aren't projected on, so their neighbours' counts and shares take in part of that weight.", "These states are calculated without spin–orbit coupling, which would split Pt 5d."], "values": {"filled_shells": {"Zr 4d": {"electrons_per_atom": 2.9, "centre_eV": -3.86, "lower_mark_eV": -6.4, "upper_mark_eV": -1.2}, "Pt 5d": {"electrons_per_atom": 9.0, "centre_eV": -3.67, "lower_mark_eV": -6.0, "upper_mark_eV": -1.3}, "Al 3p": {"electrons_per_atom": 2.1, "centre_eV": -5.06, "lower_mark_eV": -7.8, "upper_mark_eV": -1.6}}, "states_at_the_fermi_level_per_eV_per_atom": 0.32, "mean_states_per_eV_per_atom_in_ranges_from_the_fermi_level": {"−1.5 to 0 eV": 0.69, "−0.3 to 0 eV": 0.47, "0 to 0.3 eV": 0.24, "0 to 1.5 eV": 0.35}, "shares_at_the_fermi_level_percent": {"Pt 5d": 88, "Zr 4d": 4, "Al 3p": 1, "the rest": 7}, "states_at_the_fermi_level_per_eV_per_atom_of_its_element": {"Zr 4d": 0.075, "Pt 5d": 0.37, "Al 3p": 0.055}}, "structure": {"cell": {"a": 3.988, "c": 11.889}, "sites": [["Zr", "2g", 0, 0, 0.3281], ["Pt", "1c", 0.5, 0.5, 0], ["Pt", "2e", 0, 0.5, 0.5], ["Pt", "2h", 0.5, 0.5, 0.3303], ["Pt", "4i", 0, 0.5, 0.1608], ["Al", "1a", 0, 0, 0]], "relaxed_in": "r²SCAN", "starting_structure": "a calculated one from the Alexandria database"}, "ground_state": {"method": "r²SCAN", "program": "our DFT code", "energy_above_hull_meV_per_atom": 0, "magnetic_order": "none"}, "notes_on_the_results": {"notes": ["Within 1.5 eV of the Fermi level the density of states, per eV and atom and averaged over about 0.1 eV, is highest (1.32) at +1.45 eV. Within 1.5 eV of the Fermi level it is lowest (0.074) at +0.45 eV."]}, "run_times": {"this_property": ["Our DFT code, r²SCAN single point with density of states (12 atoms, 243 k-points, 1,734-point k-mesh for the density of states): 22 s on 16 vCPUs (AMD EPYC)."]}}